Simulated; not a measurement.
{"formula": "Rb2GaAlS4", "space_group": "Fddd", "property": "spin–orbit splittings at the band edges", "method": {"name": "r²SCAN with spin–orbit coupling", "program": "dft", "known_error": "In our tests on 11 semiconductors with no atom heavier than tellurium, r²SCAN's split-off energies were typically 5% under the measured ones (in Carrier and Wei, arXiv:cond-mat/0403409), while its gaps are usually too narrow, and its spin splittings have had only one test against measurement (Sakano et al., arXiv:1205.3005)."}, "notes": ["The bands, and so the gap, were made self-consistent with spin–orbit coupling, with no atom moved.", "The crystal has an inversion, which with time reversal keeps every level twofold, so no band's spins are split.", "The remaining notes are on the crystal's structure and ground state.", "The gap in r²SCAN+rVV10 is typically 20 to 30% too narrow, by our tests."], "structure": {"origin_choice": 2, "cell": {"a": 5.761, "b": 13.247, "c": 23.266}, "sites": [["Rb", "16g", 0.125, 0.125, 0.4461], ["Ga", "8a", 0.125, 0.125, 0.125], ["Al", "8b", 0.125, 0.125, 0.625], ["S", "32h", 0.1206, 0.2804, 0.9275]], "relaxed_in": "r²SCAN+rVV10", "starting_structure": "a calculated one from the Alexandria database"}, "values": {"r²SCAN_gap_without_the_coupling_eV": 3.58, "r²SCAN_gap_with_the_coupling_eV": 3.58, "valence_top_at": "Γ", "conduction_bottom_at": "Γ", "valence_spin_splitting_meV": 0, "valence_spin_splitting_coefficient_α_eV_Å": 0, "conduction_spin_splitting_meV": 0, "conduction_spin_splitting_coefficient_α_eV_Å": 0}, "ground_state": {"method": "r²SCAN+rVV10", "program": "dft", "energy_above_hull_meV_per_atom": 47, "magnetic_order": "none"}, "notes_on_the_results": {"notes": ["Without the coupling, neither edge is a threefold level that lies clear of the other bands, so no split-off energy is given."]}, "run_times": {"this_property": ["r²SCAN single point, 2 runs (16 atoms): 5 s (20 k-points) and 14 s (120 k-points) on 4 vCPUs (AMD EPYC).", "r²SCAN single point with band energies (16 atoms, 20 k-points, bands at 42 k-points): 18 s on 16 vCPUs (Intel Xeon).", "r²SCAN single point with band energies (16 atoms, 20 k-points, bands at 9 k-points): 26 s on 4 vCPUs (Intel Xeon).", "r²SCAN+SOC single point with band energies (16 atoms, 20 k-points, with a search for the band edges over many further k-points): 10 s on 16 vCPUs (AMD EPYC).", "Together these used 10 vCPU-minutes."]}}